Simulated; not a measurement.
{"formula": "RaCrN3", "space_group": "P2_1/m", "property": "electric field gradients and quadrupole couplings", "method": {"name": "r²SCAN", "program": "dft", "known_error": "In our tests on 74 crystals, none a known magnet or with a U, 83 quadrupole couplings lay typically 10% from the measured ones, but small ones can be far off, and in four salts with nearly degenerate d orbitals Fe's Mössbauer splittings were mostly 1.6 to 3 times too large."}, "notes": ["The gradients are for atoms at rest. Vzz is the tensor's principal value of largest size. A coupling is the size of eQVzz/h, for the isotope's tabulated quadrupole moment Q (Stone, IAEA, INDC(NDS)-0833, 2021). A site's number counts its element's sites in the structure's order.", "We haven't compared a gradient at Ra with measurement, so the known error doesn't cover it.", "The gradients are those of the magnetic state, whose order, uneven filling of the orbitals or slight distortion can give a site a gradient or an asymmetry that the structure's symmetry forbids. Where it makes a site's atoms differ, the largest is given. An NQR line leaves out the hyperfine field of that order, which would split it.", "The values leave out spin–orbit coupling.", "The remaining notes are on the crystal's structure and ground state.", "Nearly all the compounds of Ra from which the hull is built are copies of like elements' compounds, so a missing competing phase is likelier than usual.", "r²SCAN can give a metal moments that are too large, or that the real one lacks, and can choose the wrong order."], "caution": "Some of these results are doubtful; see the notes after them.", "values": {"sites": {"Ra": {"Vzz_1e21_V_per_m2": 11.5, "asymmetry": 0.84}, "Cr": {"Vzz_1e21_V_per_m2": 1.3, "asymmetry": 0.1, "isotope": "53Cr", "quadrupole_coupling_size_MHz": 4.7, "highest_NQR_line_MHz": 2.35}, "N1": {"Vzz_1e21_V_per_m2": -2.73, "asymmetry": 0.23, "Vzz_axis": "towards a neighbouring Cr", "isotope": "14N", "quadrupole_coupling_size_MHz": 1.35, "highest_NQR_line_MHz": 1.09}, "N2": {"Vzz_1e21_V_per_m2": 2.09, "asymmetry": 0.04, "Vzz_axis": "towards a neighbouring N", "isotope": "14N", "quadrupole_coupling_size_MHz": 1.03, "highest_NQR_line_MHz": 0.785}, "N3": {"Vzz_1e21_V_per_m2": 3.99, "asymmetry": 0.5, "Vzz_axis": "towards a neighbouring N", "isotope": "14N", "quadrupole_coupling_size_MHz": 1.97, "highest_NQR_line_MHz": 1.73}}}, "structure": {"cell": {"a": 4.196, "b": 5.856, "c": 6.597, "beta": 103.24}, "sites": [["Ra", "2e", 0.3882, 0.25, 0.7246], ["Cr", "2e", 0.0797, 0.25, 0.1615], ["N", "2a", 0, 0, 0], ["N", "2e", 0.4902, 0.25, 0.305], ["N", "2e", 0.8056, 0.25, 0.3561]], "relaxed_in": "r²SCAN", "starting_structure": "a guess, made by putting other elements into another crystal's structure, with its cell estimated from like compounds, by learned potentials and a fit to DFT's volumes"}, "ground_state": {"method": "r²SCAN", "program": "dft", "energy_above_hull_meV_per_atom": 26, "magnetic_order": "ferromagnetic"}, "notes_on_the_results": {"notes": ["By Löwdin's projections, N1's p orbital along the axis of Vzz holds 1.39 electrons, and the two across it 1.34 each on average; N2's p orbital along the axis of Vzz holds 1.17 electrons, and the two across it 1.35 each on average; N3's p orbital along the axis of Vzz holds 1.15 electrons, and the two across it 1.38 each on average. These counts move charge from anions to cations, so they compare only between sites with like neighbours, and to about 0.03 electron. In our tests such counts followed large changes of a gradient, but not always those of about 10%.", "At Ra and Cr, a coarser mesh of k-points may change the gradient by up to a quarter, or by 0.04 × 10²¹ V/m² where it is small.", "Where the asymmetry is near 1, Vzz's sign and axis say little.", "The remaining notes are on the crystal's structure and ground state.", "The ground state's bands, in r²SCAN, touch or overlap only slightly, and that functional can close a real gap."]}, "run_times": {"this_property": ["r²SCAN single point with electric field gradients, 2 runs (10 atoms, spin-polarised): 1.9 min (1,170 k-points) and 3.0 min (2,380 k-points) on 16 vCPUs (Intel Xeon).", "r²SCAN single point (10 atoms, 576 k-points, spin-polarised): 97 s on 16 vCPUs (Intel Xeon).", "Together these used 1.7 vCPU-hours."]}}